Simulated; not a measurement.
{"defect": "a vacancy of O", "passivant": "N", "place": "0.2 Å into the amorphous Al₂O₃ from interface 1, the upper (001) face of Si under Al₂O₃", "stack": "Al₂O₃ on Si(001)", "series": ["the passivants of one O vacancy (at O107, a vacancy of O) in a stack of Al₂O₃ on Si(001), by the passivant"], "model": "The clean cell has 255 atoms and is 10.9 × 10.9 Å in the plane. It repeats 17 Å of Si and 15 Å of amorphous Al₂O₃, with no vacuum. The cell is a periodic stack of 17 Å of Si(001), at its own r²SCAN lattice in the plane, and 15 Å of amorphous Al₂O₃, of about 3.2 g/cm³. The channel's two faces have 24 Si–O and 4 Si–H bonds, and 2 Si–Si between their own atoms. The film has just enough oxygen to close every shell. The learned potentials NEP89 and PET-MAD melted the film and cooled it over about 110 ps, with restraints that kept the faces' chosen bonds, the layers and a small dipole, and kept it from crystallising. It was chosen from several such quenches for a clean gap and a weak field in the channel, in r²SCAN. r²SCAN made and undid 12 defects in it, to let it settle, and relaxed its atoms and its period. A real interface has many local structures, and this is only one model. The disorder of so small a cell leaves a built-in field of about 0.7 V/nm in the film, in HSE06, which shifts its levels with depth.", "method": "Plane-wave PAW DFT in our DFT code, with waves that fade out about a cutoff of 510 eV and end at 561, the one k-point (¼, ¼, ¼) and 0.01 eV of Gaussian smearing. The meta-GGA r²SCAN and the screened hybrid HSE06 each relaxed all the atoms, at a fixed lattice. The learned potential PET-MAD, which knows no charge, relaxed 52 starts of the bare defect and 50 with the passivant, and proposed their forms. Rough neutral single points, and then the relaxed states' orbitals, suggested which charges could be stable with the Fermi level between about -1.6 and 2.7 eV on HSE06's scale below. No charge past ±4 was tried, nor past ±2 in a cell that differs from the clean one only by an O atom or an added H. r²SCAN relaxed the likeliest forms, and any that were built by rule, with the charge +2, +1, 0, −1 or −2 when bare and +1, 0 or −1 with the passivant. In each charge that the bare defect or the passivated one held, it also relaxed any new form among the lowest two that another learned potential found from those forms and 32 or more distortions. For the bare and the passivated defect that search had two rounds, whose starts and forms are counted together, repeats included. The second had more and other distortions, and handed up to twice as many forms to r²SCAN. HSE06 relaxed the lowest of them, and further starts. Each charge's lowest state was then solved again with a free spin and a search for lower electronic states. A charge counts only if it stays at the defect, and its periodic images are removed by this study's own solution of Komsa and Pasquarello's model for layered dielectrics. The single points are only of the charges that HSE06 holds. So small a cell can't show a shallow level. A layer's band edges are calculated apart, in the same functional on a k-mesh, and lined up by the potential at its inner atoms. They are the bulk material's, and lack a thin layer's confinement, though a monolayer's are those of the lone sheet. A crystal's have r²SCAN's shift from spin–orbit coupling, which nothing else has, and a glass's lie in the tails of its bands. No energy has vibrations or temperature.", "known_errors": "Against 10 measured activation energies of H₂'s reaction with dangling bonds and of the H's loss, with zero-point terms, HSE06 was 0.35 eV off on average (16% of their size). That missed our marks, but beat predicting no change between like cases. The others' mean misses were: HISS 0.36 eV (17%), r²SCAN 0.39 eV (18%). At the Si and Ge of a channel, its barriers counted from H₂ in the gas were on average 0.33 eV too low (21%), and its energies to free an H atom 0.48 eV too high (18%). Some of the measured barriers count from H₂ dissolved in the oxide, which could move that first error by 0.1 eV (6%) either way. Those are all in Si, SiGe, SiC or SiO₂, and no other material's, passivant's or step's energy was checked. r²SCAN's anharmonic X–H stretches were on average 2.6% from 12 measured ones, some of them on free surfaces. That failed our check, as it did no better between like cases than predicting no change. Against 10 measured levels of dangling bonds at Si and SiC under SiO₂, HSE06 was 0.58 eV off on average (28% of the gap). That failed our check, as it did no better between like cases than predicting no change. On Si its +1/0 levels were on average 0.31 eV too low (28%), and its 0/−1 levels 0.13 eV too high (12%). On SiC those of a C adatom over a second-layer C, which may not be the measured centre, were 2.01 eV too high (62%). Against 46 measured levels of main-group defects in bulk crystals, placed in the middle of such stacks' channels, HSE06 gave a value for 43, and was 0.13 eV off on average (7% of the gap). That missed our marks, but beat predicting no change between like cases. Against 24 measured levels of transition metals placed likewise, HSE06 was 0.18 eV off on average (13% of the gap). That passed our check. Against 9 measured levels in insulators, which are less surely assigned, HSE06 gave a value for 7, and was 0.54 eV off on average (8% of the insulator's calculated gap), mostly too low. That missed our marks, but beat predicting no change between like cases. Against 36 measured valence offsets at insulators, HSE06 was 0.73 eV off on average (36% of their size), mostly too low. That missed our marks, but beat predicting no change between like cases. HSE06's isotropic hyperfine couplings were a median of 22% from 9 measured ones. That missed our marks, but beat predicting no change between like cases. This stack's HSE06 barrier for holes from Si into amorphous Al₂O₃, as a mean over its interfaces, is 0.44 eV (14%) under the median of 4 laboratories' measurements, which span 0.8 eV. This stack's HSE06 barrier for electrons from the valence edge of Si into amorphous Al₂O₃, as a mean over its interfaces, is 0.74 eV (22%) under the median of 2 laboratories' measurements. A 4×4 k-mesh moved r²SCAN's formation energies of seven defects by up to 0.03 eV (about 1%) in a stack on Si that is 12 Å wide, and a Si vacancy's by 0.18 eV (about 5%) in one of 11 Å. The search for forms had one round unless the method says two, and it can miss a lower one, above all in a glass. After one round, a harder search put some charge over 0.1 eV lower in r²SCAN in 18 of 70 random defects, by 0.55 eV on average (19% of those formation energies) and up to 1.3. After two, a third round did so in 8 of 50 others, by 0.47 eV on average (23% of those formation energies) and up to 1.0. A state with fewer than two unpaired electrons had our DFT code's light search for lower electronic states, and its standard one lowered none of 180 such states. In 139 defects, VASP's r²SCAN levels on the same structures differed by 0.02 eV on average (0.8% of the first layer's HSE06 gap). In 73 cases drawn at random, a wider search from another seed found a passivated form over 0.1 eV lower in r²SCAN for 21, by up to 3.44 eV (74% of its binding energy). In 69 cases, VASP's r²SCAN binding energy on the same structures differed by 0.03 eV on average (0.5%).", "notes": ["Bare: No vacancy was annealed. An ionic glass can close up around an ionised one, so charge +2 may reach lower forms, which would raise its levels. In two bulk cells of amorphous IGZO, anneals gained 0.5 to 0.9 eV, though much of that may have been the glass's own ageing.", "Bare: Other charges were tried only in r²SCAN, which gave none that HSE06 took up. This cell can't show a shallow level.", "Bare: The defect may have further levels in its own layer's wider gap, since a charge whose orbital lies in the bands of Si can't be kept on it here.", "With the passivant: In HSE06's charge 0 the unpaired carrier is diffuse, with 33% of its spin near the defect and at most 6% on any atom, and the level 0/−1 lies near or past a band edge. So that may be a shallow state which this small cell confines, and whose depth it can't give.", "With the passivant: The defect may have further levels in its own layer's wider gap, since a charge whose orbital lies in the bands of Si can't be kept on it here."], "conventions": "Edges, levels and orbitals count from each functional's own valence edge of Si, where that layer comes nearest to the bare defect. A built-in field makes that edge vary with depth, which moves any energy that changes the charge. A binding energy is what it takes to remove the passivant, and a reaction energy is negative where passivation gives energy off. An energy at an edge or at mid-gap has the Fermi level there in Si, and each defect in its lowest held charge. Atoms keep their numbers in the clean stack, added ones follow those, and z runs across the layers. Each near atom is at its periodic image nearest the defect, so a bond may cross the cell's edge. An IAO charge is an atom's charge in our DFT code's intrinsic atomic orbitals.", "band_edges_eV": {"HSE06": {"Si": {"valence": 0.0, "conduction": 1.13}, "amorphous Al₂O₃": {"valence": -2.2, "conduction": 3.24}}, "HISS": {"Si": {"valence": 0.0, "conduction": 1.41}, "amorphous Al₂O₃": {"valence": -2.63, "conduction": 3.87}}, "TASK": {"Si": {"valence": 0.0, "conduction": 1.0}, "amorphous Al₂O₃": {"valence": -1.86, "conduction": 4.25}}, "r²SCAN": {"Si": {"valence": 0.0, "conduction": 0.76}, "amorphous Al₂O₃": {"valence": -1.61, "conduction": 2.77}}, "G₀W₀ from HSE06, in the bulk crystal, on HSE06's scale, with no like correction to the defect's levels": {"known_error": "G₀W₀'s edges aren't shown to be better than the hybrids'. It has no vertex terms or vibrations, its gap of Si is 1.41 eV, or 26% over the 1.12 measured at room temperature, and a start from r²SCAN made seven crystals' gaps 6 to 15% narrower.", "Si": {"valence": -0.55, "conduction": 0.86}}}, "binding_energy_eV": {"against a free N atom": {"with both in charge 0": {"HSE06": 5.87, "HISS": 5.74}, "at the valence edge": {"HSE06": 5.87, "HISS": 5.74, "r²SCAN": 6.17}, "at mid-gap": {"HSE06": 6.28, "HISS": 6.26, "r²SCAN": 6.55}, "at the conduction edge": {"HSE06": 6.84, "HISS": 6.96, "r²SCAN": 6.93}}}, "reaction_energy_at_mid-gap_eV": {"exchanging atoms with N₂ molecules": {"HSE06": -1.38, "HISS": -1.57, "r²SCAN": -1.76}, "from NH₃, giving off 3/2 H₂": {"HSE06": -0.27, "HISS": -0.35, "r²SCAN": -0.77}}, "effect on the gap of Si": {"bare, it is neutral across the gap; with the passivant, it has a level in the gap that may be shallow, as in HSE06 its carrier is diffuse": ["HSE06", "HISS"], "bare, it is neutral across the gap; with the passivant, it has the charge −1 across the gap, as a fixed charge or an ionised acceptor": ["TASK", "r²SCAN"]}, "lowest_held_charges_as_the_Fermi_level_rises_through_that_gap": {"bare": {"HSE06": ["0"], "HISS": ["0"], "TASK": ["0"], "r²SCAN": ["0"]}, "passivated": {"HSE06": ["0", "−1"], "HISS": ["0", "−1"], "TASK": ["−1"], "r²SCAN": ["−1"]}}, "charge_transition_levels_eV": {"bare": "No deep level was found.", "passivated": {"0/−1": {"HSE06": 0.16, "HISS": 0.18}}}, "agreement_of_the_functionals": {"spread_of_the_binding_energy_at_mid-gap": "0.29 eV, or 5% of HSE06's binding energy", "all_give_the_reaction_with_the_elements_one_sign": true}, "bare_at_mid-gap_in_HSE06": [{"charge": "0", "net_spin_moment_mu_B": 0, "atoms": [{"atom": "Si101", "bonds_angstrom": {"O112": 1.683, "Si90": 2.368, "Si95": 2.393, "Si102": 2.455}, "bond_angles_degrees": [96.6, 105.9, 106.0, 107.5, 118.9, 120.1], "iao_charge": 0.53, "iao_charge_in_the_clean_stack": 1.0}, {"atom": "Si102", "bonds_angstrom": {"O113": 1.68, "Si93": 2.358, "Si94": 2.439, "Si101": 2.455}, "bond_angles_degrees": [97.3, 102.1, 105.0, 108.4, 117.6, 124.9], "iao_charge": 0.52, "iao_charge_in_the_clean_stack": 1.06}, {"atom": "Al202", "bonds_angstrom": {"O245": 1.764, "O183": 1.778, "O112": 1.841, "O113": 1.914, "O234": 1.974}, "iao_charge": 1.3, "iao_charge_in_the_clean_stack": 1.32}, {"atom": "Al132", "bonds_angstrom": {"O164": 1.833, "O236": 1.852, "O186": 1.874, "O198": 1.887, "O178": 1.938}, "iao_charge": 1.31, "iao_charge_in_the_clean_stack": 1.29}, {"atom": "O201", "bonds_angstrom": {"Al254": 1.757, "Al148": 1.86, "Al250": 2.277}, "bond_angles_degrees": [100.6, 117.9, 141.5], "iao_charge": -0.89, "iao_charge_in_the_clean_stack": -0.88}, {"atom": "Al168", "bonds_angstrom": {"O239": 1.727, "O236": 1.777, "O177": 1.784, "O237": 1.803}, "bond_angles_degrees": [100.7, 101.7, 106.6, 107.6, 108.0, 128.9], "iao_charge": 1.31, "iao_charge_in_the_clean_stack": 1.29}, {"atom": "O196", "bonds_angstrom": {"Al169": 1.778, "Al161": 1.904, "Al220": 1.928}, "bond_angles_degrees": [100.5, 112.3, 138.2], "iao_charge": -0.89, "iao_charge_in_the_clean_stack": -0.87}, {"atom": "Al175", "bonds_angstrom": {"O234": 1.799, "O171": 1.816, "O235": 1.817, "O225": 1.822, "O156": 2.27}, "iao_charge": 1.33, "iao_charge_in_the_clean_stack": 1.31}], "distances_across_the_defect_angstrom": {"Si101–Si102": 2.46, "Si101–Al202": 2.94, "Si102–Al202": 2.95}, "new_bonds_angstrom": {"Si101–Si102": 2.46, "O113–Al202": 1.91, "Al161–O233": 1.98, "O166–Al174": 2.22, "O183–Al199": 1.98}, "broken_bonds_angstrom": {"Al132–O201": 2.48, "Al168–O196": 2.7, "Al175–O251": 2.65}, "largest_move_of_a_host_atom_angstrom": {"within 5 Å": 0.9, "beyond": 0.38}, "included_correction_for_periodic_images_eV": 0.0}], "passivated_in_HSE06": [{"charge": "0", "net_spin_moment_mu_B": 1, "atoms": [{"atom": "N256", "bonds_angstrom": {"Si101": 1.686, "Si102": 1.695, "Al202": 1.905}, "bond_angles_degrees": [98.0, 112.5, 145.5], "iao_charge": -1.11}], "new_bonds_angstrom": {"Si101–N256": 1.69, "Si102–N256": 1.69, "Al202–N256": 1.91}, "largest_move_of_a_host_atom_angstrom": {"within 5 Å": 0.17, "beyond": 0.05}, "hirshfeld_spins": {"N256": 0.06, "Si95": 0.05, "Si101": 0.04, "Si90": 0.04}, "hyperfine_couplings_MHz": [{"atom": "Si94", "isotope": "Si-29", "isotropic": -17.2, "principal_values": [-28.7, -11.7, -11.2]}, {"atom": "Si93", "isotope": "Si-29", "isotropic": -6.2, "principal_values": [-20.3, 0.6, 1.1]}, {"atom": "Si101", "isotope": "Si-29", "isotropic": 13.1, "principal_values": [4.3, 17.1, 17.8]}, {"atom": "Si90", "isotope": "Si-29", "isotropic": -3.7, "principal_values": [-17.5, 2.8, 3.6]}], "localised_orbitals": [{"eV": 0.15, "spin": "down", "filling": 0.0, "share_on_the_near_atoms": 0.32, "largest_shares": {"Si95": 0.06, "N256": 0.05, "Si93": 0.04, "Si90": 0.04}}], "included_correction_for_periodic_images_eV": -0.02}, {"charge": "−1", "net_spin_moment_mu_B": 0, "atoms": [{"atom": "N256", "bonds_angstrom": {"Si101": 1.69, "Si102": 1.696, "Al202": 1.881}, "bond_angles_degrees": [98.3, 113.5, 144.4], "iao_charge": -1.14}], "new_bonds_angstrom": {"Si101–N256": 1.69, "Si102–N256": 1.7, "Al202–N256": 1.88}, "largest_move_of_a_host_atom_angstrom": {"within 5 Å": 0.15, "beyond": 0.04}, "included_correction_for_periodic_images_eV": 0.05, "near_atoms_angstrom": {"N256": [0.01, 0.0, 0.0], "Si101": [-1.37, -0.88, -0.4], "Si102": [0.97, 1.34, -0.43], "Al202": [0.1, -0.43, 1.83], "O112": [-1.91, -1.01, 1.19], "O113": [1.39, 2.03, 0.96], "O245": [1.85, -0.74, 2.15], "O183": [-0.36, 0.95, 2.81], "Si95": [-0.24, -2.54, -1.78], "Si94": [2.52, 0.33, -1.99], "O234": [-0.07, -2.05, 2.76], "Si93": [-0.11, 2.84, -1.96], "Si90": [-2.87, 0.11, -1.96], "Al161": [0.7, 2.42, 2.6], "Si86": [1.17, -1.21, -3.21], "Al249": [1.68, -2.58, 2.41], "O115": [1.56, -3.49, 0.89]}}], "higher_forms_with_the_passivant": {"charge −1": {"r²SCAN": [{"eV_higher": 1.29, "net_spin_moment_mu_B": 0, "new_bonds_angstrom": {"Si94–O113": 1.65, "Si101–N256": 1.69, "Si102–N256": 1.73, "Al202–N256": 1.89}, "broken_bonds_angstrom": {"Si94–Si102": 3.06, "O113–Al161": 4.01}}, {"eV_higher": 2.11, "net_spin_moment_mu_B": 0, "new_bonds_angstrom": {"Si95–N256": 1.8, "Si101–O111": 1.88, "Si102–N256": 1.75, "Al202–N256": 1.9}, "broken_bonds_angstrom": {"Si87–Si95": 3.12}}]}}, "charges_tried_and_not_held_with_the_passivant": {"HSE06": {"+1": "a hole lay in the stack's own filled states, wholly or in part"}, "TASK": {"0": "a hole lay in the stack's own filled states, wholly or in part"}, "r²SCAN": {"+1": "a hole lay in the stack's own filled states, wholly or in part", "0": "a hole lay in the stack's own filled states, wholly or in part"}}, "run_times": ["r²SCAN relaxation in our DFT code, 25 runs (254 to 255 atoms): 63 to 731 s each on 16 vCPUs (AMD EPYC, AMD EPYC 9755, Intel Xeon, Intel Xeon 6975P-C).", "search of the defect's forms with the learned potential PET-MAD, 4 runs (254 to 255 atoms): 295 to 514 s each on 16 vCPUs (AMD EPYC, Intel Xeon).", "r²SCAN single point with a search for lower states in our DFT code, 3 runs (254 to 255 atoms): 123 to 296 s each on 16 vCPUs (AMD EPYC, Intel Xeon).", "r²SCAN rough single points on the proposed forms in our DFT code, 6 runs (254 to 255 atoms): 35 to 277 s each on 16 vCPUs (AMD EPYC, Intel Xeon).", "relaxations with a learned potential, and not DFT, 4 runs (254 to 255 atoms): 6 to 20 s each on one shared H100.", "HSE06 relaxation in our DFT code, 7 runs (254 to 255 atoms): 289 to 1,417 s each on 16 vCPUs (AMD EPYC, Intel Xeon, Intel Xeon 6975P-C).", "HSE06 single point with a search for lower states in our DFT code, 3 runs (255 atoms): 433 to 967 s each on 32 vCPUs (AMD EPYC, Intel Xeon).", "HSE06 single point with a search for lower states in our DFT code (254 atoms): 33 s on one H100.", "HISS single point with a search for lower states in our DFT code, 4 runs (254 to 255 atoms): 512 to 1,703 s each on 32 vCPUs (AMD EPYC, AMD EPYC 9755, Intel Xeon).", "TASK single point with a search for lower states in our DFT code, 4 runs (254 to 255 atoms): 87 to 275 s each on 16 vCPUs (AMD EPYC, AMD EPYC 9755, Intel Xeon)."]}